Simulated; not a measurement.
{"formula": "CaPt3", "space_group": "R-3m", "property": "optical response and colour of a metal", "method": {"name": "r²SCAN", "program": "dft", "known_error": "In our tests on 21 metals, its reflectance near 633 nm missed the measured one by 4 percentage points in the median, but by 19 to 28 in copper, TiN and AuAl₂, and in an earlier test by 38 in VN."}, "notes": ["The spectrum is that of independent particles, without local fields or spin–orbit coupling. The free electrons' damping isn't calculated, but taken as 0.1 eV. The transitions between bands are smeared by 0.1 eV, and their lifetimes, which would smooth peaks and dips, are left out.", "A reflectance is a flat surface's at normal incidence, and the colour is that of its mirror reflection in daylight. They and ε are means over polarisations. The film is free-standing and has that mean ε, and the sunlight is AM1.5G. The sphere is far smaller than the wavelength, and a value for a range is a mean over photon energy.", "The lowest plasmon is taken as the first energy at which ε₁ rises through zero with an ε₂ under 2, or under 5 if that zero is sharp."], "structure": {"cell": {"a": 5.373, "c": 26.43}, "sites": [["Ca", "3a", 0, 0, 0], ["Ca", "6c", 0, 0, 0.1409], ["Pt", "3b", 0, 0, 0.5], ["Pt", "6c", 0, 0, 0.3322], ["Pt", "18h", 0.1653, 0.8347, 0.249]], "relaxed_in": "r²SCAN", "starting_structure": "a calculated one from the Open Quantum Materials Database"}, "values": {"unscreened_plasma_energy_of_free_electrons_eV": 3.71, "least_unscreened_plasma_energy_over_polarisations_eV": 2.4, "polarisation_of_plasmon_and_onset": "across c", "lowest_plasmon_eV": null, "interband_onset_eV": null, "reflectance_percent": {"450 nm": 56, "550 nm": 64, "633 nm": 64, "650 nm": 65}, "permittivity_at_633_nm": {"ε1": -10, "ε2": 23}, "interband_ε2": {"0.5 eV": 71, "0.75 eV": 59, "1 eV": 56, "1.25 eV": 43, "1.5 eV": 35, "2 eV": 22, "3 eV": 10, "5 eV": 5.4}, "plasmonic_quality_−ε1/ε2_at_633_nm": 0.45, "colour_CIELAB": {"L*": 84, "a*": -2, "b*": 6, "C*": 6}, "sunlight_absorbed_by_an_opaque_piece_percent": 34, "daylight_through_a_10_nm_film_percent": 22, "width_of_hyperbolic_range_eV": 0.0, "absorption_of_a_small_sphere_in_water_um2_per_um3": {"400 to 700 nm": 18, "700 to 1350 nm": 3.9}, "mean_interband_ε2_from_800_to_2500_nm": 51}, "ground_state": {"method": "r²SCAN", "program": "dft", "energy_above_hull_meV_per_atom": 0, "magnetic_order": "none"}, "notes_on_the_results": {"notes": ["The free electrons' plasma energy is 3.71 eV (4.2 across c and 2.4 along c). The plasmon is given for light polarised across c, where the crystal conducts best. That polarisation's ε₁ first rises through zero at 6.61 eV, but with an ε₂ of 3.9 that is too damped to count as a plasmon. With such a loss a zero counts only if its width is under a fifth of its energy, and this one's width is more than that energy. That polarisation has no plasmon up to 24 eV.", "For light polarised across c, the ε₂ of the transitions between bands is already over 1 at 0.3 eV, the lowest energy that is looked at, so no onset is given.", "At 633 nm, by axis, ε is −6.1 + 20i across c and −19 + 28i along c. Depending on the polarisation, it reflects 60% across c and 73% along c, a contrast of 12 points by the unrounded values.", "The absorption of a small sphere of it in water has no strong, clear peak between 0.5 and 5 eV, but rises to 89 μm² per μm³ by 5 eV. The sphere's plasmon needs ε₁ near −3.5 and a small ε₂.", "From 0.3 eV, the lowest energy that is looked at, to 1.25 eV, ε₁ is negative for one polarisation and positive for another, and that is the widest of several such stretches. But to count as hyperbolic it has to be larger in size than ε₂ in both, and no such range is 0.05 eV wide. Within that stretch it comes nearest at 0.49 eV, where ε is −58 + 85i across c and 44 + 79i along c."]}, "run_times": {"this_property": ["r²SCAN single point with independent-particle optics (12 atoms, 256 k-points, 223 bands, k·p interpolation between the k-points): 2.7 min on 4 vCPUs (AMD EPYC)."]}}